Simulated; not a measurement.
{"formula": "CeScCl5", "space_group": "P2_1/m", "property": "refractive index and optical absorption", "method": {"name": "r²SCAN+U by independent particles, moved to HSE06's gap, without excitons, local fields, phonons or spin–orbit coupling", "program": "dft", "known_error": "We have no test on magnets, and in our tests on 54 other crystals with direct gaps over 1.2 eV, it missed the refractive index measured below the gap by 3% on average."}, "notes": ["Spin–orbit coupling, which is left out, splits a partly filled f shell, and may change the gap and this spectrum markedly.", "The onsets share the error of HSE06's gap. We have no test on such magnets, and in our tests on 44 magnetic insulators of 3d metals HSE06 missed the measured gap by 0.7 eV on average.", "Coordinates of k are in the reciprocal axes of the conventional cell.", "The remaining notes are on the crystal's structure and ground state.", "r²SCAN+U can choose the wrong magnetic order, or give one to a crystal that really has none."], "caution": "Some of these results are doubtful; see the notes after them.", "structure": {"cell": {"a": 7.128, "b": 3.931, "c": 12.349, "beta": 90.88}, "sites": [["Ce", "2e", 0.0527, 0.25, 0.3272], ["Sc", "2e", 0.5731, 0.25, 0.8534], ["Cl", "2e", 0.1658, 0.25, 0.5651], ["Cl", "2e", 0.3239, 0.25, 0.0164], ["Cl", "2e", 0.6497, 0.25, 0.2133], ["Cl", "2e", 0.6516, 0.25, 0.645], ["Cl", "2e", 0.9451, 0.25, 0.8415]], "relaxed_in": "r²SCAN+U (U = 1 eV on Ce)", "starting_structure": "a calculated one from the Alexandria database"}, "values": {"refractive_index_at_long_wavelengths": 2.53, "electronic_permittivity": 6.58, "refractive_index_at_589_nm": 1.31, "refractive_index_at_589_nm_by_polarisation": {"along b": 0.31, "at 36° from a": 1.54, "at 37° from c": 2.07}, "birefringence_at_long_wavelengths": 1.026, "birefringence_at_589_nm": 1.752, "abbe_number": null, "onset_of_direct_absorption_at_1_per_μm_eV": 1.02, "onset_above_band_gap_eV": 0.15, "onset_of_direct_absorption_at_10_per_μm_eV": 1.04, "direct_absorption_at_589_nm_per_μm": 12, "efficiency_of_an_ideal_solar_cell_0.5_μm_thick_by_direct_absorption_percent": 25.2}, "ground_state": {"method": "r²SCAN+U", "program": "dft", "energy_above_hull_meV_per_atom": 57, "magnetic_order": "ferromagnetic", "kind_of_order_is_decided_in_this_method": false}, "notes_on_the_results": {"notes": ["Every transition is moved up by 0.59 eV, which makes the least direct gap 1.02 eV, as in HSE06. The band gap in HSE06 is 0.88 eV, and without a phonon or the flip of a spin nothing is absorbed between the two.", "The transition across r²SCAN+U's least direct gap, at the zone-boundary point k = (0.5, 0, −0.5), is weak: its Kane energy 2|p|²/m is 0.05 eV, as a mean over polarisations. That is summed over the 2 transitions within about 0.03 eV of the lowest. No transition at that point up to 3.0 eV higher has a mean Kane energy of 1 eV. But absorption is strong just above that gap, so the transition across the least direct gap doesn't describe the edge.", "The polarisations' onsets lie close together: their spread, from where one reaches 1 per μm to where all do, is 0.03 eV.", "Up to 8 eV, the mean ε₂, smoothed by 0.1 eV, has peaks of 9.7 at 1.1 eV, 5.8 at 1.7 eV and 1.1 at 2.9 eV.", "Light of 589 nm lies above the direct gap, so the index there is the real part of a complex one, which we haven't tested and which can change fast with the wavelength. The mean index rises by 0.1140 from 656 to 486 nm, for an Abbe number of 2.8, which doesn't count, since the crystal absorbs at or near those wavelengths.", "The mean indices, the absorption, its onsets and the efficiency are from n and k averaged over the three principal polarisations, whose permittivities are the eigenvalues of the complex tensor. The electronic permittivity is the mean of those eigenvalues in the static limit, and so needn't be the mean index squared. At 589 nm the three polarisations have indices of 0.31, 1.55 and 2.06, and coefficients 4πk/λ of 15, 19 and 2.6 per μm. Where the polarisations differ much, a real film or powder can be far from their mean, depending on its grains' size and orientation. Strong transitions at lower photon energies push at least one polarisation's ε₁ near or below zero there. Local fields and those transitions' lifetimes would move and weaken that resonance, so the values at this wavelength are only rough.", "Sunlight (AM1.5G) offers 52.1 mA/cm² above the band gap of 0.88 eV, of which a film 500 nm thick on a mirror, with no reflection at its front, absorbs 46.7 by direct transitions. With only the radiative loss of a perfect absorber with that gap, a film's efficiency would be 25.2%. That is as uncertain as the absorption near the edge.", "The shift exceeds the gap that it corrects, so the strength of the absorption near the edge is uncertain. Where that absorption is strong, the index is uncertain too, even at long wavelengths. In a magnet one shift for all transitions is crude, and those within an ion's own shell, which colour many such crystals, are missing. Its magnetic order, with its orbitals, has less symmetry than the given structure, and so adds to any difference between polarisations. Domains, or warmth, would average that part out. r²SCAN+U misplaces the f levels of Ce, so the transitions from or to them are unreliable.", "The remaining notes are on the crystal's structure and ground state.", "The magnetic order is undecided, since the lowest states are too close to rank with confidence.", "An order of the f orbitals shifts atoms by up to 0.02 Å, which is averaged out in the structure that is given.", "The crystal has moments on Sc, which has no U, and in our tests on such compounds the gap in r²SCAN+U was typically a third of HSE06's."]}, "run_times": {"this_property": ["HSE06 single point with band energies, 2 runs (14 atoms, 30 k-points, bands at 11 k-points, spin-polarised): 28 to 51 min each on 16 vCPUs (Intel Xeon).", "PBEsol+U single point, 3 runs (14 atoms, 8 k-points, spin-polarised): 22 s to 4.2 min each on 4 vCPUs (Intel Xeon), summing to 5.8 min.", "PBEsol+U search for the lowest filling of the orbitals (14 atoms, 8 k-points, spin-polarised, light settings): 38 s on 4 vCPUs (Intel Xeon).", "r²SCAN+U single point with independent-particle optics, 2 runs (14 atoms, 112 k-points, spin-polarised): 4.1 min (1 k-point for the optics, 52 empty bands) and 48 min (98 empty bands, k·p interpolation between the k-points) on 16 vCPUs (Intel Xeon).", "Together these used 35 vCPU-hours."]}}